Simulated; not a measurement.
{"series": "NH₃ splitting across Y–O in amorphous films", "what_changes": "the film", "about": "These values are gathered from the members' own records, and the series may have further members that aren't given here. A pair of members is compared in the methods that have both. The methods disagree on it if two put it in opposite orders, each by more than any stated margin, and it's otherwise too close to tell if one is within that margin. Signs are counted likewise. A percentage is null where the mean size is within the margin. Agreement between methods doesn't show that they're right.", "quantities": [{"quantity": "the lowest top over the free gas, in eV", "methods_and_checks": ["Plane-wave PAW DFT in VASP 6.6.1, at Γ, in periodic amorphous cells with no surface, which a learned potential quenched or annealed and DFT relaxed. The learned potential PET-MAD searched the bonds, and r²SCAN+rVV10 repeated a few. The other methods are single points at its structures. A molecule H–Y splits across a bond M–X, to give M–Y and X–H. It reacts, with no second one to help it, and energies have no zero-point term. A top is a path's highest saddle, and its barrier counts from the lowest minimum found before it, inside the film. A lowest value is among the few bonds that DFT repeated, and a typical one is a mean over about three near the potential's median. Energies over the free gas include the strain of making room in a cell of fixed volume, which a surface would spare, and which can outweigh the bonds' own energies in a dense film or for a large molecule. At a metal, Y usually ends among several cations, of which M is only one and needn't be the nearest, so a film's different bonds can give much the same products. In a silicate X may have no second Si, so that the reaction there cuts no bridge between two Si. These reactions missed our thin check against measurements: the lowest energies of reaction were about 1.1 eV (530%) too low, the measured ones lay between our lowest and typical ones, and one of three orders was wrong. In small molecules all four functionals put such tops about 0.2 eV (15%) under CCSD(T)'s, so their agreement doesn't bound the error. A typical value is also unsure by about 0.2 eV (11 to 27%), from the choice of bonds. In films with a metal, a harder search moved values by up to 0.4 eV (about half their size), and a large molecule's typical ones by far more."], "members": [{"member": "amorphous Y₂O₃", "note": "M and X stay bonded.", "r²SCAN+rVV10": -0.21, "r²SCAN": 0.14, "rev-vdW-DF2": -0.03, "PBE0-D3(BJ)": -0.14}, {"member": "amorphous Y₂Si₂O₇", "note": "M and X stay bonded.", "r²SCAN+rVV10": -0.09, "r²SCAN": 0.21, "rev-vdW-DF2": 0.15, "PBE0-D3(BJ)": -0.18}], "agreement": {"margin": 0.1, "all methods": {"on_each_member's_sign": {"agree": 0, "disagree": 2}, "on_each_pair's_order": {"agree": 0, "disagree": 0, "too_close_to_tell": 1}}, "r²SCAN against r²SCAN+rVV10": {"on_each_member's_sign": {"agree": 0, "disagree": 1, "too_close_to_tell": 1}, "on_each_pair's_order": {"agree": 0, "disagree": 0, "too_close_to_tell": 1}, "mean_difference": 0.325, "mean_absolute_difference_as_percent_of_the_mean_size": 216.7, "mean_absolute_difference_in_changes_between_members_as_percent_of_their_mean_size": 41.7}, "rev-vdW-DF2 against r²SCAN+rVV10": {"on_each_member's_sign": {"agree": 0, "disagree": 0, "too_close_to_tell": 2}, "on_each_pair's_order": {"agree": 1, "disagree": 0}, "mean_difference": 0.21, "mean_absolute_difference_as_percent_of_the_mean_size": 140.0, "mean_absolute_difference_in_changes_between_members_as_percent_of_their_mean_size": 50.0}, "PBE0-D3(BJ) against r²SCAN+rVV10": {"on_each_member's_sign": {"agree": 1, "disagree": 0, "too_close_to_tell": 1}, "on_each_pair's_order": {"agree": 0, "disagree": 0, "too_close_to_tell": 1}, "mean_difference": -0.01, "mean_absolute_difference_as_percent_of_the_mean_size": 53.3, "mean_absolute_difference_in_changes_between_members_as_percent_of_their_mean_size": 133.3}}}, {"quantity": "the barrier at the bond with the lowest top, in eV", "methods_and_checks": ["Plane-wave PAW DFT in VASP 6.6.1, at Γ, in periodic amorphous cells with no surface, which a learned potential quenched or annealed and DFT relaxed. The learned potential PET-MAD searched the bonds, and r²SCAN+rVV10 repeated a few. The other methods are single points at its structures. A molecule H–Y splits across a bond M–X, to give M–Y and X–H. It reacts, with no second one to help it, and energies have no zero-point term. A top is a path's highest saddle, and its barrier counts from the lowest minimum found before it, inside the film. A lowest value is among the few bonds that DFT repeated, and a typical one is a mean over about three near the potential's median. Energies over the free gas include the strain of making room in a cell of fixed volume, which a surface would spare, and which can outweigh the bonds' own energies in a dense film or for a large molecule. At a metal, Y usually ends among several cations, of which M is only one and needn't be the nearest, so a film's different bonds can give much the same products. In a silicate X may have no second Si, so that the reaction there cuts no bridge between two Si. These reactions missed our thin check against measurements: the lowest energies of reaction were about 1.1 eV (530%) too low, the measured ones lay between our lowest and typical ones, and one of three orders was wrong. In small molecules all four functionals put such tops about 0.2 eV (15%) under CCSD(T)'s, so their agreement doesn't bound the error. A typical value is also unsure by about 0.2 eV (11 to 27%), from the choice of bonds. In films with a metal, a harder search moved values by up to 0.4 eV (about half their size), and a large molecule's typical ones by far more."], "members": [{"member": "amorphous Y₂O₃", "note": "M and X stay bonded.", "r²SCAN+rVV10": 0.1, "r²SCAN": 0.1, "rev-vdW-DF2": 0.12, "PBE0-D3(BJ)": 0.06}, {"member": "amorphous Y₂Si₂O₇", "note": "M and X stay bonded.", "r²SCAN+rVV10": 0.72, "r²SCAN": 0.71, "rev-vdW-DF2": 0.75, "PBE0-D3(BJ)": 0.62}], "agreement": {"margin": 0.1, "all methods": {"on_each_member's_sign": {"agree": 1, "disagree": 0, "too_close_to_tell": 1}, "on_each_pair's_order": {"agree": 1, "disagree": 0}}, "r²SCAN against r²SCAN+rVV10": {"on_each_member's_sign": {"agree": 1, "disagree": 0, "too_close_to_tell": 1}, "on_each_pair's_order": {"agree": 1, "disagree": 0}, "mean_difference": -0.005, "mean_absolute_difference_as_percent_of_the_mean_size": 1.2, "mean_absolute_difference_in_changes_between_members_as_percent_of_their_mean_size": 1.6}, "rev-vdW-DF2 against r²SCAN+rVV10": {"on_each_member's_sign": {"agree": 1, "disagree": 0, "too_close_to_tell": 1}, "on_each_pair's_order": {"agree": 1, "disagree": 0}, "mean_difference": 0.025, "mean_absolute_difference_as_percent_of_the_mean_size": 6.1, "mean_absolute_difference_in_changes_between_members_as_percent_of_their_mean_size": 1.6}, "PBE0-D3(BJ) against r²SCAN+rVV10": {"on_each_member's_sign": {"agree": 1, "disagree": 0, "too_close_to_tell": 1}, "on_each_pair's_order": {"agree": 1, "disagree": 0}, "mean_difference": -0.07, "mean_absolute_difference_as_percent_of_the_mean_size": 17.1, "mean_absolute_difference_in_changes_between_members_as_percent_of_their_mean_size": 9.7}}}, {"quantity": "the lowest energy of reaction, in eV", "methods_and_checks": ["Plane-wave PAW DFT in VASP 6.6.1, at Γ, in periodic amorphous cells with no surface, which a learned potential quenched or annealed and DFT relaxed. The learned potential PET-MAD searched the bonds, and r²SCAN+rVV10 repeated a few. The other methods are single points at its structures. A molecule H–Y splits across a bond M–X, to give M–Y and X–H. It reacts, with no second one to help it, and energies have no zero-point term. A top is a path's highest saddle, and its barrier counts from the lowest minimum found before it, inside the film. A lowest value is among the few bonds that DFT repeated, and a typical one is a mean over about three near the potential's median. Energies over the free gas include the strain of making room in a cell of fixed volume, which a surface would spare, and which can outweigh the bonds' own energies in a dense film or for a large molecule. At a metal, Y usually ends among several cations, of which M is only one and needn't be the nearest, so a film's different bonds can give much the same products. In a silicate X may have no second Si, so that the reaction there cuts no bridge between two Si. These reactions missed our thin check against measurements: the lowest energies of reaction were about 1.1 eV (530%) too low, the measured ones lay between our lowest and typical ones, and one of three orders was wrong. In small molecules all four functionals put such tops about 0.2 eV (15%) under CCSD(T)'s, so their agreement doesn't bound the error. A typical value is also unsure by about 0.2 eV (11 to 27%), from the choice of bonds. In films with a metal, a harder search moved values by up to 0.4 eV (about half their size), and a large molecule's typical ones by far more."], "members": [{"member": "amorphous Y₂O₃", "note": "With the gas taken from the path's start, the film relaxes to a form 1.18 eV over its first, so energies over the bare film may be too high by as much, and the barrier off by as much.", "r²SCAN+rVV10": -0.62, "r²SCAN": -0.32, "rev-vdW-DF2": -0.38, "PBE0-D3(BJ)": -0.91}, {"member": "amorphous Y₂Si₂O₇", "note": "M and X stay bonded.", "r²SCAN+rVV10": -0.6, "r²SCAN": -0.3, "rev-vdW-DF2": -0.36}]}, {"quantity": "a typical top over the free gas, in eV", "methods_and_checks": ["Plane-wave PAW DFT in VASP 6.6.1, at Γ, in periodic amorphous cells with no surface, which a learned potential quenched or annealed and DFT relaxed. The learned potential PET-MAD searched the bonds, and r²SCAN+rVV10 repeated a few. The other methods are single points at its structures. A molecule H–Y splits across a bond M–X, to give M–Y and X–H. It reacts, with no second one to help it, and energies have no zero-point term. A top is a path's highest saddle, and its barrier counts from the lowest minimum found before it, inside the film. A lowest value is among the few bonds that DFT repeated, and a typical one is a mean over about three near the potential's median. Energies over the free gas include the strain of making room in a cell of fixed volume, which a surface would spare, and which can outweigh the bonds' own energies in a dense film or for a large molecule. At a metal, Y usually ends among several cations, of which M is only one and needn't be the nearest, so a film's different bonds can give much the same products. In a silicate X may have no second Si, so that the reaction there cuts no bridge between two Si. These reactions missed our thin check against measurements: the lowest energies of reaction were about 1.1 eV (530%) too low, the measured ones lay between our lowest and typical ones, and one of three orders was wrong. In small molecules all four functionals put such tops about 0.2 eV (15%) under CCSD(T)'s, so their agreement doesn't bound the error. A typical value is also unsure by about 0.2 eV (11 to 27%), from the choice of bonds. In films with a metal, a harder search moved values by up to 0.4 eV (about half their size), and a large molecule's typical ones by far more."], "members": [{"member": "amorphous Y₂O₃", "note": "It's over 3 bonds. The potential found a path of this reaction's own at only 15 of 24 random bonds. M and X stay bonded at 3 of them. A doubt at one of them: With the gas taken from the path's start, the film relaxes to a form 0.52 eV over its first, so energies over the bare film may be too high by as much, and the barrier off by as much. A doubt at one of them: With the gas taken from the path's start, the film relaxes to a form 0.16 eV over its first, so energies over the bare film may be too high by as much, and the barrier off by as much.", "r²SCAN+rVV10": 1.63, "r²SCAN": 1.95, "rev-vdW-DF2": 1.78, "PBE0-D3(BJ)": 1.54}, {"member": "amorphous Y₂Si₂O₇", "note": "It's over 3 bonds. M and X stay bonded at 3 of them.", "r²SCAN+rVV10": 2.4, "r²SCAN": 2.72, "rev-vdW-DF2": 2.56, "PBE0-D3(BJ)": 2.34}], "agreement": {"margin": 0.1, "all methods": {"on_each_member's_sign": {"agree": 2, "disagree": 0}, "on_each_pair's_order": {"agree": 1, "disagree": 0}}, "r²SCAN against r²SCAN+rVV10": {"on_each_member's_sign": {"agree": 2, "disagree": 0}, "on_each_pair's_order": {"agree": 1, "disagree": 0}, "mean_difference": 0.32, "mean_absolute_difference_as_percent_of_the_mean_size": 15.9, "mean_absolute_difference_in_changes_between_members_as_percent_of_their_mean_size": 0.0}, "rev-vdW-DF2 against r²SCAN+rVV10": {"on_each_member's_sign": {"agree": 2, "disagree": 0}, "on_each_pair's_order": {"agree": 1, "disagree": 0}, "mean_difference": 0.155, "mean_absolute_difference_as_percent_of_the_mean_size": 7.7, "mean_absolute_difference_in_changes_between_members_as_percent_of_their_mean_size": 1.3}, "PBE0-D3(BJ) against r²SCAN+rVV10": {"on_each_member's_sign": {"agree": 2, "disagree": 0}, "on_each_pair's_order": {"agree": 1, "disagree": 0}, "mean_difference": -0.075, "mean_absolute_difference_as_percent_of_the_mean_size": 3.7, "mean_absolute_difference_in_changes_between_members_as_percent_of_their_mean_size": 3.9}}}, {"quantity": "a typical energy of reaction, in eV", "methods_and_checks": ["Plane-wave PAW DFT in VASP 6.6.1, at Γ, in periodic amorphous cells with no surface, which a learned potential quenched or annealed and DFT relaxed. The learned potential PET-MAD searched the bonds, and r²SCAN+rVV10 repeated a few. The other methods are single points at its structures. A molecule H–Y splits across a bond M–X, to give M–Y and X–H. It reacts, with no second one to help it, and energies have no zero-point term. A top is a path's highest saddle, and its barrier counts from the lowest minimum found before it, inside the film. A lowest value is among the few bonds that DFT repeated, and a typical one is a mean over about three near the potential's median. Energies over the free gas include the strain of making room in a cell of fixed volume, which a surface would spare, and which can outweigh the bonds' own energies in a dense film or for a large molecule. At a metal, Y usually ends among several cations, of which M is only one and needn't be the nearest, so a film's different bonds can give much the same products. In a silicate X may have no second Si, so that the reaction there cuts no bridge between two Si. These reactions missed our thin check against measurements: the lowest energies of reaction were about 1.1 eV (530%) too low, the measured ones lay between our lowest and typical ones, and one of three orders was wrong. In small molecules all four functionals put such tops about 0.2 eV (15%) under CCSD(T)'s, so their agreement doesn't bound the error. A typical value is also unsure by about 0.2 eV (11 to 27%), from the choice of bonds. In films with a metal, a harder search moved values by up to 0.4 eV (about half their size), and a large molecule's typical ones by far more."], "members": [{"member": "amorphous Y₂O₃", "note": "It's over 3 bonds. The potential found a path of this reaction's own at only 15 of 24 random bonds. A rearrangement of the film's own is taken out of it. M and X stay bonded at 3 of them. A doubt at one of them: With the gas taken from the path's start, the film relaxes to a form 0.52 eV over its first, so energies over the bare film may be too high by as much, and the barrier off by as much. A doubt at one of them: With the gas taken from the path's start, the film relaxes to a form 0.16 eV over its first, so energies over the bare film may be too high by as much, and the barrier off by as much.", "r²SCAN+rVV10": 0.87, "r²SCAN": 1.18, "rev-vdW-DF2": 1.07}, {"member": "amorphous Y₂Si₂O₇", "note": "It's over 3 bonds. M and X stay bonded at 3 of them.", "r²SCAN+rVV10": 1.51, "r²SCAN": 1.84, "rev-vdW-DF2": 1.69, "PBE0-D3(BJ)": 1.56}]}]}